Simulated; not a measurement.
{"material": "amorphous Ge₂₅Se₇₀S₅", "family": "selector and phase-change alloys", "design": {"base": "Se", "second": "Ge", "second_percent": 25, "third": "S", "third_percent": 5, "fourth": null, "fourth_percent": 0}, "nominal_atomic_percent": {"Ge": 25.0, "S": 5.0, "Se": 70.0}, "method": "One cell of this glass, which learned potentials quenched from the melt and DFT then relaxed. One cell's values scatter about the glass's. The melts were cooled under a load, which was chosen to bring six trial glasses near their measured densities. So fast a quench leaves more disorder than a real glass has, and the composition may really crystallise or unmix. VASP then calculated the cells in r²SCAN+rVV10 at one k-point, without spin. A learned potential proposes how the ions follow a strain or a field, and directions in which it slides are pinned. That can leave one cell's modulus a fifth too high. The moduli are Voigt's averages, an upper bound. Neighbours are counted within 0.4 Å of the sum of their covalent radii but not across four-membered rings, and their means are over the atoms. The mean bond length averages each kind of bond's median. The formation energy is from the elements' crystals and molecules, with no correction. The electrons' responses are plain r²SCAN's. The spectrum is of independent electrons on a finer mesh, with the empty bands raised by HSE06's shift. Tauc's line is fitted where α is 100,000 to 400,000 per cm. The index is at 1550 nm, from that spectrum alone. The index leaves out the defects' absorption, below the Tauc gap or under 0.25 eV in r²SCAN. A nearly gapless cell's index can be a fifth from the others'.", "check_against_measurements": {"summary": "Against measurements on chalcogenide films and glasses, this method's mean error, and its root-mean-square error in a change, were: density 3% low and 4% (32 cases, and 1 with no value); Young's modulus 14% low and 20% (32 cases); index 7% high and 11% (18 cases); dielectric constant κ 4% high and 24% (8 cases, and 2 with no value); Tauc gap 22% low and 29% (27 cases). Over amorphous materials of all sorts, they were 1% high and 2% for 50 bond lengths, and 1% high and 13% for 53 coordination numbers. Between like materials the Tauc gap did no better than predicting no change. There were too few cases to judge dielectric constant κ. No formation energy or thermal conductivity was compared.", "properties": {"density": {"bar": "met", "least_change_taken_as_resolved": "10%"}, "Young's modulus": {"bar": "missed, with an error in a change of 20%, against a bar of 13% and 44% for predicting no change", "least_change_taken_as_resolved": "22%"}, "refractive index": {"bar": "missed, with an error in a change of 11%, against a bar of 3.5% and 22% for predicting no change", "least_change_taken_as_resolved": "13%"}, "mean bond length": {"bar": "missed, with an error in a change of 2.7% among films, against a bar of 2% and 22% for predicting no change", "least_change_taken_as_resolved": "4%"}, "mean coordination number": {"bar": "missed, with an error in a change of 13% (15% among films), against a bar of 10% and 69% for predicting no change", "least_change_taken_as_resolved": "17%"}}, "failed": {"Tauc gap, between like materials": "an error in a change of 29%, against a bar of 9% and 24% for predicting no change"}}, "atoms_in_the_cell": {"Ge": 25, "S": 5, "Se": 70}, "density_g_per_cm3": 4.005, "youngs_modulus_gpa": 14.004, "mean_coordination": 2.5, "mean_bond_length_angstrom": 2.366, "formation_energy_ev_per_atom": -0.148, "static_dielectric_constant": 7.42, "refractive_index": 2.408, "tauc_gap_ev": 1.853, "bulk_modulus_gpa": 10.982, "shear_modulus_gpa": 5.439, "electronic_dielectric_constant": 5.756, "hse06_gap_between_levels_at_gamma_ev": 2.143, "failures": [], "structure_from_the_learned_potential": {"cubic_cell_side_angstrom": 14.649, "positions_angstrom": {"Ge": [[14.172, 10.089, 1.997], [4.323, 4.342, 0.41], [10.778, 3.878, 13.229], [7.772, 11.378, 7.756], [0.341, 14.008, 7.118], [7.33, 9.551, 1.624], [5.372, 3.719, 5.674], [2.074, 1.487, 0.754], [11.122, 2.912, 1.912], [10.085, 11.848, 0.996], [0.079, 0.147, 12.545], [8.441, 5.496, 10.896], [10.336, 2.103, 4.8], [8.488, 0.422, 7.473], [1.454, 5.902, 6.812], [3.868, 0.825, 3.641], [0.105, 8.553, 13.565], [2.924, 7.493, 13.672], [1.132, 8.837, 4.798], [7.316, 5.775, 8.032], [6.561, 6.727, 13.722], [1.55, 9.074, 8.347], [1.222, 12.364, 10.109], [7.284, 12.645, 13.968], [13.245, 1.626, 9.745]], "S": [[2.356, 6.986, 8.558], [2.023, 3.744, 6.995], [0.523, 1.495, 10.847], [3.156, 2.791, 13.95], [9.125, 3.562, 11.77]], "Se": [[6.198, 0.983, 8.007], [6.347, 10.507, 14.349], [5.923, 9.828, 3.536], [6.274, 5.031, 10.037], [2.122, 9.715, 14.033], [6.776, 1.274, 10.253], [7.607, 4.199, 6.286], [13.645, 12.074, 7.344], [2.17, 2.362, 2.959], [13.814, 12.029, 0.618], [2.972, 13.943, 0.803], [13.662, 1.317, 7.421], [4.99, 0.095, 1.679], [12.935, 4.195, 12.195], [11.98, 8.157, 11.368], [10.609, 1.861, 14.501], [2.095, 6.669, 4.677], [9.788, 2.118, 8.569], [5.445, 13.849, 13.024], [6.902, 10.281, 9.691], [9.264, 9.735, 6.814], [5.909, 12.071, 6.423], [9.502, 6.154, 8.887], [9.192, 0.073, 5.243], [12.394, 4.826, 1.367], [5.762, 1.499, 4.896], [8.848, 12.541, 12.187], [10.903, 10.241, 8.367], [1.748, 9.931, 2.804], [4.102, 3.826, 7.691], [1.04, 6.651, 12.49], [13.824, 9.049, 8.32], [14.496, 1.218, 0.026], [13.417, 8.43, 4.791], [8.369, 13.482, 1.251], [12.519, 3.922, 9.923], [13.743, 5.731, 6.789], [4.704, 5.133, 3.894], [13.563, 8.061, 0.906], [10.304, 11.091, 13.411], [1.729, 13.081, 12.35], [3.145, 6.306, 1.064], [9.591, 9.912, 2.294], [2.264, 10.179, 6.383], [12.619, 13.708, 12.368], [8.556, 7.225, 12.533], [6.966, 7.198, 1.377], [6.231, 7.599, 6.951], [13.498, 12.475, 9.67], [0.726, 14.026, 4.765], [4.895, 7.834, 12.433], [10.228, 9.433, 10.519], [6.118, 4.416, 13.498], [12.052, 12.973, 1.832], [9.235, 3.498, 3.235], [3.0, 13.521, 4.701], [2.385, 10.257, 10.231], [12.763, 10.482, 3.859], [10.862, 3.3, 6.806], [12.262, 1.567, 3.514], [10.582, 5.7, 0.112], [2.289, 13.685, 8.426], [9.15, 13.122, 8.649], [13.346, 6.844, 8.859], [6.309, 13.659, 10.864], [11.452, 0.519, 10.907], [5.777, 3.864, 2.216], [13.476, 9.87, 12.091], [6.675, 11.995, 4.246], [5.31, 8.819, 8.694]]}}, "structure_relaxed_by_dft": {"cubic_cell_side_angstrom": 14.598, "positions_angstrom": {"Ge": [[13.944, 10.233, 2.095], [4.343, 4.173, 0.369], [10.75, 3.898, 13.157], [7.864, 11.285, 7.724], [0.336, 13.946, 7.096], [7.214, 9.535, 1.571], [5.371, 3.62, 5.621], [2.088, 1.348, 0.7], [11.184, 2.998, 1.885], [9.953, 11.832, 1.062], [14.568, 0.134, 12.507], [8.392, 5.472, 10.836], [10.397, 2.14, 4.768], [8.484, 0.408, 7.372], [1.504, 5.972, 6.713], [3.893, 0.711, 3.597], [0.121, 8.653, 13.652], [2.874, 7.36, 13.634], [1.028, 8.971, 4.863], [7.298, 5.73, 7.948], [6.511, 6.625, 13.706], [1.628, 9.032, 8.392], [1.191, 12.276, 10.08], [7.222, 12.522, 13.809], [13.128, 1.605, 9.681]], "S": [[2.474, 6.944, 8.497], [2.019, 3.788, 6.798], [0.442, 1.481, 10.81], [3.294, 2.54, 13.842], [9.098, 3.528, 11.7]], "Se": [[6.185, 0.974, 7.874], [6.374, 10.335, 14.108], [5.671, 10.072, 3.329], [6.248, 4.962, 9.941], [2.243, 9.595, 14.145], [6.839, 1.278, 10.116], [7.603, 4.202, 6.153], [13.567, 12.033, 7.283], [2.227, 2.275, 2.895], [13.603, 12.144, 0.68], [2.905, 13.717, 0.79], [13.604, 1.305, 7.369], [4.948, 14.453, 1.645], [12.885, 4.233, 12.088], [12.124, 8.171, 11.49], [10.647, 1.889, 14.455], [2.041, 6.828, 4.581], [9.663, 2.17, 8.516], [5.414, 13.71, 12.797], [7.066, 10.169, 9.698], [9.437, 9.704, 6.809], [5.928, 11.91, 6.47], [9.458, 6.192, 8.844], [9.302, 0.077, 5.171], [12.384, 4.946, 1.29], [5.818, 1.412, 4.814], [8.914, 12.459, 12.137], [10.924, 10.246, 8.514], [1.568, 10.203, 2.936], [4.054, 3.679, 7.609], [0.873, 6.68, 12.534], [13.867, 9.0, 8.454], [14.426, 1.231, 0.035], [13.256, 8.563, 4.943], [8.166, 13.39, 1.218], [12.419, 3.915, 9.833], [13.734, 5.853, 6.731], [4.61, 5.027, 3.873], [13.428, 8.179, 0.993], [10.255, 10.989, 13.481], [1.584, 12.973, 12.355], [3.061, 6.064, 1.024], [9.444, 9.876, 2.342], [2.295, 10.201, 6.449], [12.45, 13.68, 12.355], [8.482, 7.194, 12.5], [6.754, 7.181, 1.416], [6.237, 7.586, 6.904], [13.419, 12.409, 9.616], [0.734, 13.958, 4.743], [4.812, 7.585, 12.321], [10.271, 9.262, 10.637], [6.188, 4.291, 13.47], [11.845, 13.055, 1.922], [9.295, 3.567, 3.219], [2.993, 13.4, 4.701], [2.486, 10.248, 10.253], [12.532, 10.59, 3.954], [10.867, 3.295, 6.799], [12.37, 1.698, 3.503], [10.534, 5.763, 0.04], [2.274, 13.638, 8.431], [9.189, 13.095, 8.597], [13.419, 6.764, 8.909], [6.518, 13.591, 10.721], [11.326, 0.516, 10.825], [5.774, 3.816, 2.219], [13.535, 10.006, 12.135], [6.584, 12.075, 4.244], [5.396, 8.791, 8.705]]}}, "run_times": ["melt and quench on a learned NEP in LAMMPS, and an anneal on PET-MAD-S 1.6, 6 runs (100 atoms): 1,013 to 1,181 s each on 4 vCPUs (AMD EPYC).", "r²SCAN+rVV10 relaxation in VASP, 6 runs (100 atoms): 610 to 1,717 s each on 16 vCPUs (AMD EPYC, Intel Xeon).", "r²SCAN response to a field in VASP, 4 runs (100 atoms): 1,202 to 1,929 s each on 16 vCPUs (Intel Xeon).", "r²SCAN+rVV10 force constants in VASP, 4 runs (100 atoms): 598 to 947 s each on 16 vCPUs (AMD EPYC, Intel Xeon).", "r²SCAN+rVV10 elastic constants in VASP, 6 runs (100 atoms): 737 to 1,192 s each on 16 vCPUs (AMD EPYC, Intel Xeon).", "HSE06 levels in VASP, 4 runs (100 atoms): 155 to 187 s each on 16 vCPUs (AMD EPYC, Intel Xeon).", "r²SCAN optical spectrum in VASP, 4 runs (100 atoms): 410 to 1,682 s each on 16 vCPUs (AMD EPYC, Intel Xeon)."]}